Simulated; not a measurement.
{"formula": "AcRh2Sn", "space_group": "R-3m", "property": "plasma frequency and Fermi velocity", "method": {"name": "r²SCAN", "program": "The DFT code and BoltzTraP2 26.3.1", "known_error": "In our tests on 28 metals, its plasma frequencies missed the measured ones by 13% in the median and were mostly too high, most of all in the magnets Fe and FeSn, at 1.7 and 2.6 times the measured."}, "notes": ["BoltzTraP2 interpolated the bands from 1744 irreducible k-points. The sums over the Fermi surface are at 300 K, without spin–orbit coupling. The plasma frequency is Drude's, unscreened. All electrons are taken to have one mean free path λ, which isn't calculated. Correlations that make electrons heavier are left out."], "values": {"plasma_frequency_eV": 3.98, "rms_fermi_velocity_1e5_m_per_s": 5.59, "resistivity_times_mean_free_path_1e-16_ohm_m2": 18.5, "lowest_plasma_frequency_eV": 2.86, "highest_plasma_frequency_eV": 4.44, "resistivity_times_mean_free_path_along_best_axis_1e-16_ohm_m2": 15.5, "resistivity_times_mean_free_path_along_worst_axis_1e-16_ohm_m2": 29.9}, "structure": {"cell": {"a": 4.54, "c": 15.426}, "sites": [["Ac", "3a", 0, 0, 0], ["Rh", "6c", 0, 0, 0.2024], ["Sn", "3b", 0, 0, 0.5]], "relaxed_in": "r²SCAN", "starting_structure": "a calculated one from the Alexandria database"}, "ground_state": {"method": "r²SCAN", "program": "dft", "energy_above_hull_meV_per_atom": 0, "magnetic_order": "none"}, "notes_on_the_results": {"notes": ["The plasma frequency is 4.44 eV in the ab plane and 2.86 along c, with a root mean square of 3.98. On their own k-mesh, these sums have 0.45 states per eV and atom at the Fermi level.", "The resistivity times λ is 15.5 × 10⁻¹⁶ Ω m² in the ab plane and 29.9 along c, with a harmonic mean of 18.5."]}, "run_times": {"this_property": ["r²SCAN single point with band energies, 5 runs (4 atoms, 675 k-points): from 15 s (bands at 94 k-points) to 42 s (bands at 320 k-points) on 4 vCPUs (Intel Xeon), summing to 2.7 min.", "r²SCAN single point with band energies, 2 runs (4 atoms, 675 k-points): 10 s (bands at 627 k-points) and 37 s (bands at 1,744 k-points) on 16 vCPUs.", "BoltzTraP2, band interpolation and Boltzmann transport, 4 runs (4 atoms, 3 bands): from 6 s (94 irreducible k-points) to 22 s (1,744 irreducible k-points) on 4 vCPUs (AMD EPYC), summing to 43 s.", "Together these used 26 vCPU-minutes."]}}